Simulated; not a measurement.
{"material": "amorphous Mo₄₂Cu₃₆Al₂₂", "nominal_atomic_percent": {"Al": 22.0, "Cu": 36.0, "Mo": 42.0}, "how_its_cells_were_made": "The learned potential PET-MAD-S 1.6 cooled 6 melts of about 100 atoms (starting temperature 2000 to 2300 K) at 22 to 25 K/ps, with its pressure corrected to DFT's, to 45% of their starting temperature, and then to 300 K in a few ps. VASP, in r²SCAN at one k-point, without spin, then relaxed each glass's atoms and volume at 0 K. So fast a quench leaves more disorder than a real glass has, and the composition may really crystallise or unmix.", "caution": "Some of these results are doubtful; see the notes after them.", "cell": "Number 1 of 5. One cell's values scatter about the glass's.", "atoms_in_the_cell": {"Al": 22, "Cu": 36, "Mo": 42}, "structure": {"method": "A learned potential's quench, relaxed in r²SCAN by VASP.", "cubic_cell_side_angstrom": 11.266, "positions_angstrom": {"Al": [[10.07, 3.56, 11.13], [6.3, 5.36, 1.9], [9.18, 11.07, 3.57], [5.75, 3.29, 9.28], [6.59, 8.34, 9.39], [5.04, 6.13, 5.78], [2.84, 0.25, 9.42], [4.42, 3.79, 0.46], [2.64, 4.68, 5.85], [5.37, 8.49, 0.72], [9.03, 6.92, 9.45], [0.7, 3.11, 1.97], [0.64, 1.76, 9.58], [9.91, 8.21, 2.38], [6.91, 10.65, 10.79], [8.85, 4.63, 4.9], [0.02, 4.19, 5.92], [6.44, 5.88, 10.59], [8.57, 8.33, 6.94], [10.17, 0.39, 8.03], [0.58, 6.15, 9.15], [3.33, 8.31, 2.47]], "Cu": [[2.71, 6.93, 4.72], [1.5, 4.75, 3.76], [1.79, 4.08, 8.08], [8.16, 3.93, 2.63], [10.41, 2.95, 3.99], [5.55, 7.3, 3.44], [4.75, 9.99, 9.57], [9.58, 2.16, 1.88], [10.48, 0.98, 5.42], [0.16, 5.58, 0.31], [4.25, 3.78, 7.43], [7.09, 6.6, 7.78], [6.42, 4.68, 4.25], [10.73, 3.77, 8.69], [3.01, 1.77, 7.0], [4.52, 3.43, 5.03], [4.33, 7.49, 9.99], [1.95, 8.59, 6.48], [0.87, 6.4, 6.65], [2.94, 6.35, 7.79], [5.15, 5.66, 8.54], [1.18, 10.87, 7.78], [10.66, 9.72, 5.87], [4.94, 1.05, 8.56], [2.34, 4.84, 1.35], [8.71, 8.81, 4.52], [8.06, 6.71, 3.06], [4.21, 6.31, 0.96], [3.16, 5.31, 10.04], [3.28, 2.72, 9.54], [0.05, 1.13, 0.61], [6.45, 8.69, 5.48], [1.35, 3.77, 10.63], [0.59, 2.04, 7.12], [4.03, 5.25, 3.29], [7.57, 6.57, 5.44]], "Mo": [[0.85, 9.75, 1.51], [10.79, 8.11, 10.99], [2.2, 8.81, 9.08], [7.42, 0.89, 1.75], [7.98, 8.15, 0.39], [7.78, 2.07, 4.52], [1.67, 11.09, 5.37], [8.79, 5.76, 0.65], [9.12, 1.13, 10.51], [3.27, 2.61, 2.69], [6.51, 10.32, 7.64], [2.6, 1.35, 0.57], [4.02, 9.36, 4.8], [6.96, 4.1, 6.86], [7.59, 1.36, 8.61], [9.4, 10.47, 0.91], [3.77, 10.53, 7.0], [1.03, 6.95, 2.4], [1.04, 8.9, 4.0], [5.8, 2.52, 2.64], [4.27, 0.86, 4.68], [4.63, 8.27, 7.42], [9.02, 2.72, 6.87], [9.58, 5.73, 7.22], [8.24, 4.35, 9.16], [10.38, 5.32, 2.73], [3.11, 9.88, 0.23], [7.21, 3.3, 0.25], [1.71, 2.26, 4.68], [5.06, 1.27, 11.13], [0.37, 10.41, 10.23], [6.53, 11.04, 4.36], [8.93, 9.73, 9.36], [10.43, 6.9, 4.77], [10.88, 8.53, 8.1], [0.38, 0.59, 3.09], [7.15, 9.37, 2.5], [2.72, 11.02, 2.95], [5.11, 10.96, 1.96], [8.35, 10.99, 6.23], [6.07, 1.74, 6.41], [2.0, 7.46, 0.07]]}}, "density": {"method": "The volume that VASP's r²SCAN gave after the learned potential's quench.", "known_error": "Against 31 measured amorphous metals it was 3% high on average, and its root-mean-square error in a change was 9%.", "g_per_cm3": 8.03}, "resistivity": {"method": "Calculated by the Kubo–Greenwood formula, in r²SCAN without spin, by our plane-wave PAW DFT code, at 500 eV on a shifted 3×3×3 mesh. The formula's delta function is broadened to a half-width of 0.1 eV at 1/e of its height. The conductivity is averaged over the axes. The structure is VASP's relaxed one, with no thermal motion, so the temperature enters only by the Fermi function. Spin–orbit coupling, localisation beyond the cell, and a real sample's impurities, voids and surfaces are left out.", "known_error": "It narrowly missed our bar on 93 measured amorphous metals with under 40% of Mn, Fe and Co. It was about 10% low on average, and the root-mean-square error of the logarithm was 26% (32% among films), against 53% for one constant. By a split made afterwards, the 71 that are based on transition metals give 21% against 28%, with 83% of clearly different pairs in the right order, where our bar is 85%. All ten that measure over 300 µΩ cm came out at 0.4 to 0.7 of that. Only one of the 93 held nitrogen, and none was a boride or phosphide of an early transition metal.", "at_300_k_microohm_cm": 151.0, "at_other_broadenings_microohm_cm": {"0.05 eV": 160.0, "0.2 eV": 141.0, "0.4 eV": 141.0}, "notes_on_the_results": {"cautions": ["Among the checked alloys that were calculated at 100 to 200 µΩ cm, one constant did as well as this method (22%), so a small difference from another such alloy may not be real."]}}, "density_of_states": {"method": "Our sums over the same levels, in r²SCAN without spin, by our plane-wave PAW DFT code, each broadened by exp(−x²/s²) with s = 0.15 eV, and counting both spins.", "known_error": "It wasn't checked against measurements. A measured Sommerfeld coefficient is larger than the bare one, by the electrons' coupling to vibrations and spins.", "at_the_fermi_level_per_ev_and_atom": 0.53}, "notes_on_the_results": {"caution": ["Some or all of this alloy's cells have partly unmixed, into domains about as wide as a cell. So the values can depend on the cell's size, and needn't be a uniform glass's."]}, "run_times": ["r²SCAN ground state and Kubo–Greenwood sums in our DFT code (100 atoms): 285 s on 16 vCPUs (AMD EPYC)."]}